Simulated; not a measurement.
{"formula": "In2S3", "space_group": "I4_1/amd", "property": "point defect", "of": {"defect": "Zr on In's site", "site": ["In", "16h", 0, 0.018, 0.6679]}, "method": {"name": "DD-RSH-CAM supercell at one k-point, with the atoms held where r²SCAN left them after a search in PBEsol, and corrected for its size", "program": "VASP 6.6.1, with our DFT code for the band gap and the permittivities, and pydefect 0.10.1 for the correction", "known_error": "Seventeen donors' levels were 0.19 eV from measured ones on average, but the six deeper than 0.1 eV were 0.4 off and the worst 1.7."}, "notes": ["Charges from +1 to −1 were calculated, in a supercell of 80 atoms whose images lie 10.9 Å apart. There, at one mean-value k-point, away from Γ, VASP relaxed twelve defect structures with PBEsol, and then, with r²SCAN, the best at each charge that the defect held. A relaxation stops, often at its first step in the second functional, once it is predicted to gain under 4 meV more in the first or 8 meV in the second, and that gain is counted. One that runs out of steps may have up to 50 meV left. The size correction (after Kumagai and Oba) uses a static permittivity of 12.2 to 12.8 by axis. Of three sites it is on the one that is lowest at a charge of +1, by 0.02 and 0.51 eV in PBEsol. Its other charges were started only there, and on another site its levels may differ.", "Only the nearest neighbours are listed, so longer bonds may be left out.", "A shallow level's depth isn't the hybrid's own, since the model takes its mass and permittivity from the study in r²SCAN.", "The remaining notes are on the crystal's structure and ground state.", "The gap in r²SCAN is typically 20 to 30% too narrow, by our tests."], "caution": "Some of these results are doubtful; see the notes after them.", "structure": {"origin_choice": 2, "cell": {"a": 7.678, "c": 32.653}, "sites": [["In", "8c", 0, 0, 0], ["In", "8e", 0, 0.25, 0.2045], ["In", "16h", 0, 0.018, 0.6679], ["S", "16h", 0, 0.0066, 0.7493], ["S", "16h", 0, 0.0118, 0.0778], ["S", "16h", 0, 0.0217, 0.4129]], "relaxed_in": "r²SCAN", "starting_structure": "a measured one from the Crystallography Open Database"}, "values": {"host_band_gap_eV": 2.25, "stable_charges": [1, 0], "further_charges_may_be_stable": true, "transition_levels": [{"charges": "+1/0", "above_valence_band_eV": 2.23, "below_conduction_band_eV": 0.02, "kind": "shallow donor"}]}, "ground_state": {"method": "r²SCAN", "program": "our DFT code", "energy_above_hull_meV_per_atom": 0, "magnetic_order": "none"}, "notes_on_the_results": {"notes": ["VASP then ran DD-RSH-CAM on two of the defect's structures and on the perfect cell, with the atoms held. Those are the states that were stable in r²SCAN or might become so, with any other spin that lay lowest in PBEsol but that neither of the two could hold, and the hybrid hasn't tested any other charge. The valence-band top is the perfect cell's highest level, moved by r²SCAN's step from its k-point to the true top, and the gap of 2.3 eV is DD-RSH-CAM's by our DFT code. DD-RSH-CAM's share of exact exchange falls from 100% at short range to 16% at long range, which is the inverse of the crystal's electronic permittivity, and is half way between at 0.4 Å.", "As the Fermi level rises through the gap, the defect's charge goes from +1 to 0. (+1/0) is shallow: no deeper state of its electron was found, and a hydrogen-like model with a calculated band mass of 0.2 free-electron masses binds it by roughly 0.017 eV. No negative state was found to be stable in the gap.", "Counting from the valence-band top, the study from r²SCAN's energies, in HSE06's gap of 1.9 eV, has (+1/0) shallow, about 0.017 eV from the conduction-band bottom by a hydrogen-like model.", "At a charge of +1, it has 6 S at 2.48 to 2.75 Å, where In had 6 S at 2.56 to 2.71 Å.", "In DD-RSH-CAM some of the charge is in a band at a charge of 0, so that state is left out.", "Where Zr has a partly filled d or f shell, its levels are less sure, since its structures and spins come from semilocal functionals, and a hybrid too can misplace such a shell. At a charge of −1 the extra electrons spread widely from each of the search's usual starting structures that settled in PBEsol, whose conduction band lies too low. So four distorted starting structures were relaxed again at a k-point where that band lies 0.54 eV higher. None gave a settled structure with those electrons localised in the gap. A DX centre isn't ruled out.", "These further numbers aren't settled. A state at a charge of 0 isn't counted, since some of the charge is in a band. If it is counted, then by DD-RSH-CAM's own states, at +1 and 0, (+1/0) lies 0.37 eV inside the conduction band. The energy of so spread an electron depends on the cell. At its one k-point, the perfect crystal's lowest empty level lies 0.72 eV above the conduction-band bottom, and the electron gains up to 0.23 eV by exchange with itself."]}, "run_times": {"this_property": ["Our DFT code, r²SCAN DFPT permittivity and Born charges with their ground state (40 atoms, 25 k-points, further k-points of its own for the field's response): 1.7 min on 16 vCPUs (AMD EPYC).", "Our DFT code, RPA@r²SCAN dielectric matrix at one q-point with its ground state (40 atoms, 1 k-point, 4,015 empty bands, 100 eV screening cutoff): 2.7 min on 16 vCPUs (AMD EPYC).", "Our DFT code, DD-RSH-CAM single point (40 atoms, 9 k-points): 97 s on 32 vCPUs (Intel Xeon).", "Our DFT code, DD-RSH-CAM's screened stand-in single point with band energies (40 atoms, 9 k-points, bands at 1 k-point): 1.9 min on 32 vCPUs (AMD EPYC).", "Our DFT code, r²SCAN single point (40 atoms, 9 k-points): 25 s on 4 vCPUs (Intel Xeon Platinum 8259CL).", "Our DFT code, HSE06 single point with band energies (40 atoms, 9 k-points, bands at 1 k-point): 75 s on 32 vCPUs (AMD EPYC).", "Our DFT code, r²SCAN single point with band energies (40 atoms, 25 k-points, bands at 4 k-points): 55 s on 4 vCPUs (Intel Xeon Platinum 8259CL).", "Our DFT code, r²SCAN DFPT Γ-point phonons, permittivity and Born charges with their ground state (40 atoms, 25 k-points, further k-points of its own for the field's response): 10 s on one H100 GPU.", "pydefect, finite-size charge corrections, 20 runs: 2 to 6 s each on 4 vCPUs (AMD EPYC), summing to 70 s.", "Its runs, timed or not, include those on the perfect crystal, and the semilocal search for the defect's structures."]}}